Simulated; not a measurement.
{"formula": "Nb3Mn", "space_group": "Fm-3m", "property": "optical response and colour of a metal", "method": {"name": "r²SCAN", "program": "dft", "known_error": "In our tests on 21 metals, its reflectance near 633 nm missed the measured one by 4 percentage points in the median, but by 19 to 28 in copper, TiN and AuAl₂, and in an earlier test by 38 in VN."}, "notes": ["The spectrum is that of independent particles, without local fields or spin–orbit coupling. The free electrons' damping isn't calculated, but taken as 0.1 eV. The transitions between bands are smeared by 0.1 eV, and their lifetimes, which would smooth peaks and dips, are left out.", "A reflectance is a flat surface's at normal incidence, and the colour is that of its mirror reflection in daylight. They and ε are means over polarisations. The film is free-standing and has that mean ε, and the sunlight is AM1.5G. The sphere is far smaller than the wavelength, and a value for a range is a mean over photon energy.", "These are the figures of the magnetic order that is given, and can change much with that order. The plasma energy and colour can be far off if the moments are false.", "The lowest plasmon is taken as the first energy at which ε₁ rises through zero with an ε₂ under 2, or under 5 if that zero is sharp. The strongest peak of energy loss can lie far higher. Over 8 eV ε₁ often grazes zero, so the plasmon can be many eV wide, and another zero could have counted. Its energy hasn't been tested against measurement.", "The remaining notes are on the crystal's structure and ground state.", "r²SCAN can give a metal moments that are too large, or that the real one lacks, and can choose the wrong order."], "caution": "The crystal's structure or ground state is in some doubt; see the notes after the results.", "structure": {"cell": {"a": 6.442}, "sites": [["Nb", "4a", 0, 0, 0], ["Nb", "8c", 0.25, 0.25, 0.25], ["Mn", "4b", 0.5, 0.5, 0.5]], "relaxed_in": "r²SCAN", "starting_structure": "a calculated one from the Alexandria database"}, "values": {"unscreened_plasma_energy_of_free_electrons_eV": 5.19, "lowest_plasmon_eV": 10.94, "interband_onset_eV": null, "reflectance_percent": {"450 nm": 57, "550 nm": 68, "633 nm": 69, "650 nm": 68}, "permittivity_at_633_nm": {"ε1": -12, "ε2": 37}, "interband_ε2": {"0.5 eV": 86, "0.75 eV": 76, "1 eV": 68, "1.25 eV": 53, "1.5 eV": 42, "2 eV": 35, "3 eV": 17, "5 eV": 13}, "plasmonic_quality_−ε1/ε2_at_633_nm": 0.33, "colour_CIELAB": {"L*": 86, "a*": -2, "b*": 9, "C*": 9}, "sunlight_absorbed_by_an_opaque_piece_percent": 32, "daylight_through_a_10_nm_film_percent": 14, "width_of_hyperbolic_range_eV": null, "absorption_of_a_small_sphere_in_water_um2_per_um3": {"400 to 700 nm": 12, "700 to 1350 nm": 2.9}, "mean_interband_ε2_from_800_to_2500_nm": 64}, "ground_state": {"method": "r²SCAN", "program": "dft", "energy_above_hull_meV_per_atom": 82, "magnetic_order": "antiferromagnetic"}, "notes_on_the_results": {"notes": ["With the transitions between bands, the lowest plasmon lies at 10.94 eV, where the mean ε₁ rises through zero and ε₂, with the free electrons' part, is 1.8.", "The mean ε₂ of the transitions between bands is already over 1 at 0.3 eV, the lowest energy that is looked at, so no onset is given. A clear window, in which it stays under 1 just above the plasmon, is looked for only where the plasmon lies under 5 eV.", "The absorption of a small sphere of it in water has no strong, clear peak between 0.5 and 5 eV, but rises to 37 μm² per μm³ by 5 eV. The sphere's plasmon needs ε₁ near −3.5 and a small ε₂.", "The order of its spins splits polarisations that the structure makes alike, so its contrast between polarisations and any hyperbolic range may owe something to that order, and aren't given as values.", "The remaining notes are on the crystal's structure and ground state.", "In its magnetic order, a distortion strains the crystal by up to 1.2%, which is averaged out in the structure that is given."]}, "run_times": {"this_property": ["r²SCAN single point with independent-particle optics (8 atoms, 640 k-points, 320-point k-mesh for the optics, 137 bands, k·p interpolation between the k-points, spin-polarised): 2.5 min on 4 vCPUs (Intel Xeon)."]}}